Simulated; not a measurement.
{"formula": "KCeNiS3", "space_group": "Cmcm", "property": "relaxed structure and formation energy", "method": {"name": "r²SCAN", "program": "dft", "known_error": "On compounds other than oxides and halides in our tests, it missed measured formation enthalpies by 0.06 eV per atom and volumes by 1.6% on average. Its competing phases and elements may have used any of our builds. Put on one zero, their energies agreed within 0.13 meV per atom in nine of ten, but about one magnetic run in fifty ended in another state."}, "notes": ["A learned potential took the relaxation's first steps, and DFT finished it. No distortion of lower symmetry was looked for, except any that an order of spins or orbitals brings, so the crystal may be unstable against one.", "The hull is built from a list of measured and predicted phases of these elements, in the same method. Most of those were relaxed by a learned potential and then loosely by DFT, which in a few left the potential's cell as it was.", "In our tests the cohesive energies of 22 transition metals missed by 0.4 eV per atom on average, and a compound carries its elements' errors in proportion.", "A label such as S1 counts that element's sites, in the structure's order.", "Our list of phases has no other structure of this formula, so none was compared.", "r²SCAN leaves the 4f electron of trivalent Ce at the Fermi level, which can make an insulator a metal. A partly filled 4f shell has several states in r²SCAN, and a calculation can end in one that is up to 0.1 eV per atom above the lowest.", "r²SCAN's large moments can open a gap in a chalcogenide or pnictide of Fe, Co or Ni that is really a metal, as FeSe is, though a real gap may also be over twice as wide.", "r²SCAN can choose the wrong magnetic order, or give one to a crystal that really has none."], "caution": "Some of these results are doubtful; see the notes after them.", "values": {"formation_energy_eV_per_atom": -1.56, "energy_above_hull_meV_per_atom": 40, "cohesive_energy_eV_per_atom": 4.62, "band_gap_eV": 0.2, "gap_is_direct": false, "least_direct_gap_eV": 0.27, "density_g_per_cm3": 3.82, "volume_Å3_per_atom": 24.19, "magnetic_order": "ferromagnetic", "kind_of_order_is_decided_in_this_method": false, "net_moment_μB_per_formula_unit": 1.0, "dimensions_of_bonding": 3, "is_polar": false, "nearest_neighbours_Å": {"Ni–S": 2.26, "Ce–S": 2.74, "K–S": 3.26}, "neighbours": {"K": "8 S (2 at 3.26, 4 at 3.31 and 2 at 3.74 Å) and 3 Ni (2 at 3.65 and 1 at 3.75 Å) [1 more S at 4.24 Å]", "Ce": "6 S at 2.74 Å and 4 Ni at 3.36 Å [CeS₆ octahedron, angles 84 to 96°]", "Ni": "4 S (2 at 2.26 and 2 at 2.34 Å) and 4 Ce at 3.36 Å [NiS₄ tetrahedron, angles 106 to 119°]", "S1": "2 Ni at 2.34 Å (119° apart), 2 Ce at 2.74 Å and 2 K at 3.26 Å", "S2": "1 Ni at 2.26 Å, 2 Ce at 2.74 Å and 3 K (2 at 3.31 and 1 at 3.74 Å)"}, "lowest_mixture_of_other_formulas": [{"formula": "KCeS2", "space_group": "R-3m", "share_of_atoms": 0.667, "formation_energy_eV_per_atom": -2.158, "structure_is_from": "the Materials Project"}, {"formula": "NiS", "space_group": "P6_3/mmc", "share_of_atoms": 0.333, "formation_energy_eV_per_atom": -0.486}], "energy_above_that_mixture_meV_per_atom": 40}, "structure": {"cell": {"a": 4.035, "b": 13.584, "c": 10.593}, "sites": [["K", "4c", 0, 0.2589, 0.25], ["Ce", "4a", 0, 0, 0], ["Ni", "4c", 0, 0.5348, 0.25], ["S", "4c", 0, 0.9471, 0.25], ["S", "8f", 0, 0.3749, 0.5706]], "relaxed_in": "r²SCAN", "before_relaxation": {"source": "a calculated one from the Alexandria database", "space_group": "Cmcm", "cell": {"a": 3.987, "b": 13.935, "c": 10.557}, "sites": [["K", "4c", 0, 0.257, 0.25], ["Ce", "4a", 0, 0, 0], ["Ni", "4c", 0, 0.5298, 0.25], ["S", "4c", 0, 0.9444, 0.25], ["S", "8f", 0, 0.3772, 0.573]]}}, "notes_on_the_results": {"notes": ["Another state ties with parallel spins, which are shown by convention.", "Through its 6 S, Ce shares edges with 2 Ce and 4 Ni, and corners with 2 Ce (Ce–S–Ce 150°). Through its 4 S, Ni shares edges with 4 Ce, and corners with 2 Ni (Ni–S–Ni 119°). That count leaves out K.", "The formation energy is relative to bcc K, fcc Ce, ferromagnetic fcc Ni and orthorhombic S₈.", "The magnetic order is undecided, since the lowest states are too close to rank with confidence.", "The band gap is indirect, from the zone-boundary point k = (0, 1, 0) to the zone-boundary point k = (0.5, 0.5, 0). Both edges of the gap belong to the minority spin. The least direct gap within one spin lies at the zone-boundary point k = (0, 1, 0). Here k is in the reciprocal axes of the conventional cell.", "Its Ce comes out tetravalent, with no moment, which is doubtful in a compound without N, O, F or Cl: in our tests Ce was trivalent in all 30 such compounds that had a gap and a measured structure, though most of their formulas ask for that. So the real crystal, if it exists, may have moments on Ce, and then a narrower gap or none, whatever the method's usual error."]}, "run_times": {"relaxation_and_ground_state": ["The learned potential PET-OMat, first guess at the structure, which DFT may not use (12 atoms): 11 s on 4 vCPUs (AMD EPYC).", "r²SCAN single point, 5 runs (12 atoms): from 17 s (80 k-points, light settings) to 38 s (80 k-points, spin-polarised, light settings) on 4 vCPUs (Intel Xeon), summing to 2.2 min.", "r²SCAN single point, 13 runs (spin-polarised): from 8 s (24 atoms, 40 k-points, light settings) to 75 s (48 atoms, 36 k-points, light settings) on 16 vCPUs, summing to 5.3 min.", "r²SCAN relaxation, 2 runs (spin-polarised, 5 steps): 21 s (24 atoms, 40 k-points) and 32 s (12 atoms, 144 k-points) on 16 vCPUs.", "r²SCAN single point with band energies, 2 runs (12 atoms, 144 k-points, spin-polarised): 10 s (bands at 18 k-points) and 33 s (bands at 99 k-points) on 16 vCPUs.", "Together these used 2.0 vCPU-hours."]}}